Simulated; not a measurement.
{"formula": "Sc4C3", "space_group": "I-43d", "property": "Seebeck coefficient against doping and temperature", "of": {"carriers": "holes"}, "method": {"name": "Boltzmann equation at a constant relaxation time, on HSE06's bands with spin–orbit coupling, as our own script fitted them to its levels and r²SCAN's", "program": "The DFT code and BoltzTraP2 26.3.1", "known_error": "In our tests on 16 doped crystals with gaps under 1 eV in r²SCAN, it missed 66 measured coefficients by 20 μV/K in the median, and nine in ten by under 70."}, "notes": ["BoltzTraP2 interpolated the bands from 87 k-points that symmetry leaves distinct, and misses further points near the edges by about 2 meV.", "Each mass is that of one parabolic band with as many holes and the same conductivity or Seebeck coefficient. Those are of the holes alone, and count the undoped crystal's own among them.", "While one sign of carrier conducts, the coefficient depends on how the relaxation time changes with energy, and not on its length. The second set of values has scattering in proportion to the density of states, which in doped crystals missed measurements by more, nearly always falling short, and sometimes had the wrong sign.", "The highest power factor is sought among the dopings of 10¹⁷ to 10²¹ per cm³ that give the coefficient the carriers' own sign, and leave the Fermi level within 0.5 eV of the gap.", "Doping only moves the Fermi level in the static crystal's bands, which is crude at 10²¹ per cm³. Phonon drag and polarons are left out, and whether the crystal can be so doped or so heated isn't calculated.", "The remaining notes are on the crystal's structure and ground state.", "In an intermetallic compound, boride, carbide or silicide of a transition metal, the gap in r²SCAN can be too wide as well as too narrow."], "caution": "Some of these results are doubtful; see the notes after them.", "values": {"net_doping_per_cm3": [1e+18, 1e+19, 1e+20, 1e+21], "seebeck_coefficient_microvolt_per_K": {"300 K": [410, 219, 72, null], "600 K": [501, 305, 130, null], "900 K": [540, 359, 175, null]}, "seebeck_coefficient_with_scattering_by_density_of_states_microvolt_per_K": {"300 K": [347, 167, 39, null], "600 K": [442, 249, 82, null], "900 K": [489, 299, 118, null]}, "conductivity_over_relaxation_time_1e18_per_ohm_m_s": {"300 K": [0.12, 1.2, 11, null], "600 K": [0.12, 1.2, 11, null], "900 K": [0.11, 1.1, 10, null]}, "undoped_seebeck_coefficient_microvolt_per_K": {"600 K": 424, "900 K": 401}, "undoped_seebeck_coefficient_with_scattering_by_density_of_states_microvolt_per_K": {"600 K": 741, "900 K": 560}, "undoped_conductivity_over_relaxation_time_1e18_per_ohm_m_s": {"600 K": 0.00047, "900 K": 0.026}, "undoped_carriers_of_each_sign_per_cm3": {"600 K": 2900000000000000.0, "900 K": 2e+17}, "fermi_level_below_the_valence_band_top_eV": {"300 K": [-0.05, 0.02, 0.14, null], "600 K": [-0.17, -0.04, 0.13, null], "900 K": [-0.3, -0.12, 0.09, null]}, "conductivity_mass_in_electron_masses": {"300 K": [0.23, 0.23, 0.25, null], "600 K": [0.24, 0.24, 0.26, null], "900 K": [0.26, 0.26, 0.28, null]}, "seebeck_mass_in_electron_masses": {"300 K": [0.52, 0.53, 0.53, null], "600 K": [0.53, 0.53, 0.54, null], "900 K": [0.54, 0.54, 0.55, null]}, "highest_power_factor_over_relaxation_time_1e10_W_per_m_K2_s": {"300 K": 7.0, "600 K": 18, "900 K": 32}, "doping_at_that_power_factor_per_cm3": {"300 K": 3e+19, "600 K": 8e+19, "900 K": 2e+20}, "seebeck_coefficient_at_that_power_factor_microvolt_per_K": {"300 K": 135, "600 K": 143, "900 K": 146}, "gap_of_these_bands_eV": 1.01}, "structure": {"cell": {"a": 7.203}, "sites": [["Sc", "16c", 0.0491, 0.0491, 0.0491], ["C", "12a", 0.375, 0, 0.25]], "relaxed_in": "r²SCAN", "starting_structure": "a calculated one from the Materials Project"}, "ground_state": {"method": "r²SCAN", "program": "dft", "energy_above_hull_meV_per_atom": 0, "magnetic_order": "none"}, "notes_on_the_results": {"notes": ["The bands are r²SCAN's, corrected by a fit to HSE06's own levels at 34 k-points. Near the edges the fit misses a point that is left out of it by about 2 meV, on average.", "The bands have a gap of 1.01 eV, against a gap of 0.58 eV in r²SCAN with spin–orbit coupling.", "Within 0.3 eV of their top, the valence bands have maxima at Γ (one valley, shared by 3 bands).", "The undoped crystal's own electrons and holes change the coefficient by 10 μV/K or more up to 10¹⁸ per cm³ at 900 K, and the second set's often at heavier doping and lower temperature too. Those values hang on the gap, and on giving electrons and holes the same relaxation time.", "The undoped values hang on the gap, and the coefficient above all on the assumption that electrons and holes have the same relaxation time. At 600 K they hold only for a perfect crystal, since a real one's defects can outnumber so few carriers. At 600 K the coefficient can be tens of μV/K off, since the sums count no state over 18 kT from the Fermi level. At 300 K the gap is too wide for the sums to give them.", "A null Seebeck coefficient at one doping is where the Fermi level would lie over 0.5 eV beyond the gap, which wasn't calculated."]}, "run_times": {"this_property": ["r²SCAN+SOC single point with band energies, 6 runs (14 atoms, 5×5×5 k-mesh): from 9 s (bands at 4 k-points) to 36 s (bands at 27 k-points) on 16 vCPUs, summing to 2.3 min.", "Gaussian-process model of a hybrid's correction to the bands, 3 runs: 1 to 2 s each on 4 vCPUs (Intel Xeon), summing to 4 s.", "HSE06+SOC single point with band energies, 2 runs (14 atoms, 3×3×3 k-mesh, light settings): 4.6 min (bands at 12 k-points) and 8.2 min (bands at 18 k-points) on 16 vCPUs (AMD EPYC).", "BoltzTraP2, band interpolation and Boltzmann transport (14 atoms, 18 bands, 87 irreducible k-points): 9 s on 4 vCPUs (Intel Xeon).", "BoltzTraP2, band interpolation and search for valleys (14 atoms, 18 bands, 87 irreducible k-points): 12 s on 4 vCPUs (Intel Xeon).", "Together these used 4.0 vCPU-hours."]}}